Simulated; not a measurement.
{"formula": "Ag5CrBr8", "space_group": "Cmmm", "property": "Bader charges", "method": {"name": "r²SCAN+U+rVV10 (U = 1 eV on Cr), with Bader's analysis of the density", "program": "our DFT code", "known_error": "In our tests on over 100 crystals, our DFT code's and VASP's mean charges of an element differed by 0.01 e in the median, and by about 0.3 e at most, in perchlorates, where our DFT code's match a calculation with all the electrons."}, "notes": ["A Bader charge is not an oxidation state: in a salt it's usually smaller, and in an alloy it also counts how the atoms share the space.", "Our own script averages the atoms' charges, and gives any maximum of the density on a bond between two like atoms of a non-metal or metalloid to those atoms.", "The remaining notes are on the crystal's structure and ground state.", "In our tests on five chlorides and bromides, the gap in r²SCAN with a U was up to 1.5 eV too narrow.", "r²SCAN+U+rVV10 can choose the wrong magnetic order, or give one to a crystal that really has none."], "caution": "The crystal's structure or ground state is in some doubt; see the notes after the results.", "structure": {"cell": {"a": 8.006, "b": 11.182, "c": 8.118}, "sites": [["Ag", "2a", 0, 0, 0], ["Ag", "8m", 0.25, 0.25, 0.2399], ["Cr", "2d", 0, 0, 0.5], ["Br", "4i", 0, 0.2571, 0], ["Br", "4j", 0, 0.2274, 0.5], ["Br", "8o", 0.227, 0, 0.2815]], "relaxed_in": "r²SCAN+U+rVV10 (U = 1 eV on Cr)", "starting_structure": "a calculated one, made by putting other elements into a structure from the Materials Project or the Crystallography Open Database and relaxing it with the learned potential PET-OMat"}, "values": {"mean_charges_e": {"Ag": 0.53, "Cr": 1.49, "Br": -0.52}, "mean_basin_volumes_Å3": {"Ag": 19.9, "Cr": 10.3, "Br": 31.2}}, "ground_state": {"method": "r²SCAN+U+rVV10", "program": "our DFT code", "energy_above_hull_meV_per_atom": 27, "magnetic_order": "ferromagnetic", "kind_of_order_is_decided_in_this_method": false}, "notes_on_the_results": {"notes": ["The remaining notes are on the crystal's structure and ground state.", "The magnetic order is undecided, since the lowest states are too close to rank with confidence.", "The gap depends on the order: in r²SCAN+U+rVV10 and on the same k-points, another state, with opposed spins and no net moment, has a gap that is 0.09 eV wider."]}, "run_times": {"this_property": ["Our DFT code, r²SCAN+U+rVV10 single point with Bader charges (14 atoms, 128 k-points, spin-polarised): 46 s on 16 vCPUs (Intel Xeon)."]}}